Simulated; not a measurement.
{"formula": "CaGa4O7", "space_group": "C2/c", "property": "effective masses", "method": {"name": "r²SCAN without spin–orbit coupling or phonons, as the bare bands' conductivity masses, averaged over each edge's carriers at 300 K", "program": "The DFT code and BoltzTraP2 26.3.1", "known_error": "In our tests against HSE06 with spin–orbit coupling, r²SCAN's mean masses were 8% off for the electrons of 12 semiconductors and 13% off for the holes of nine, which were mostly too light."}, "notes": ["A carrier's mass is the harmonic mean over directions.", "The distance to the next band is the least at one k-point, among the states within 0.1 eV of the edge.", "Values are capped at 50 mₑ. A heavier mass is only rough, and the interpolation's noise can make it far too light.", "The remaining notes are on the crystal's structure and ground state.", "The gap in r²SCAN is typically 20 to 30% too narrow, by our tests."], "values": {"electron_mass_mₑ": 0.38, "electron_masses_by_direction_mₑ": {"at 24° from the normal to the ab plane": 0.37, "along b": 0.38, "at 24° from a": 0.39}, "electron_density_of_states_mass_mₑ": 0.37, "effective_density_of_conduction_states_at_300_K_per_cm3": 5.7e+18, "conduction_bottom_at": "Γ", "distance_to_the_next_conduction_band_eV": 2.73, "hole_mass_mₑ": 2.9, "hole_masses_by_direction_mₑ": {"at 3° from c": 1.0, "at 3° from the normal to the bc plane": 34, "along b": "over 50"}, "hole_density_of_states_mass_mₑ": 6.2, "effective_density_of_valence_states_at_300_K_per_cm3": 3.9e+20, "valence_top_at": "Γ", "distance_to_the_next_valence_band_eV": 0.23}, "structure": {"cell": {"a": 13.112, "b": 9.119, "c": 5.617, "beta": 104.76}, "sites": [["Ca", "4e", 0, 0.2067, 0.25], ["Ga", "8f", 0.121, 0.4365, 0.7447], ["Ga", "8f", 0.16, 0.0853, 0.8135], ["O", "4e", 0, 0.4641, 0.25], ["O", "8f", 0.1136, 0.2499, 0.6355], ["O", "8f", 0.1141, 0.0659, 0.0936], ["O", "8f", 0.1929, 0.4384, 0.08]], "relaxed_in": "r²SCAN", "starting_structure": "a measured one from the Crystallography Open Database"}, "ground_state": {"method": "r²SCAN", "program": "dft", "energy_above_hull_meV_per_atom": 0, "magnetic_order": "none"}, "notes_on_the_results": {"notes": ["Holes, whose edge lies at Γ: 1.00 mₑ at 3° from c, 33.8 at 3° from the normal to the bc plane and 62 along b, with a harmonic mean of 2.87. Their density-of-states mass, with all bands and valleys, is 6.20 mₑ. At the edge's own wavevector, the next band lies 0.31 eV lower. Among the states within 0.1 eV of the edge, that vertical distance falls to about 0.23 eV."]}, "run_times": {"this_property": ["r²SCAN single point with band energies, 6 runs (24 atoms, 32 k-points): from 8 s (bands at 19 k-points) to 44 s (bands at 320 k-points) on 16 vCPUs, summing to 2.2 min.", "BoltzTraP2, band interpolation and Boltzmann transport (24 atoms, 4 bands, 521 irreducible k-points): 20 s on 4 vCPUs (Intel Xeon).", "Together these used 37 vCPU-minutes."]}}